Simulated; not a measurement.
{"formula": "Ce2RhN3", "space_group": "Immm", "property": "plasma frequency and Fermi velocity", "method": {"name": "r²SCAN", "program": "The DFT code and BoltzTraP2 26.3.1", "known_error": "In our tests on 28 metals, its plasma frequencies missed the measured ones by 13% in the median and were mostly too high, most of all in the magnets Fe and FeSn, at 1.7 and 2.6 times the measured."}, "notes": ["BoltzTraP2 interpolated the bands from 1129 irreducible k-points. The sums over the Fermi surface are at 300 K, without spin–orbit coupling. The plasma frequency is Drude's, unscreened. All electrons are taken to have one mean free path λ, which isn't calculated. Correlations that make electrons heavier are left out.", "Where Ce's 4f states lie at the Fermi level, their correlation can make the real velocity and plasma frequency far lower.", "The remaining notes are on the crystal's structure and ground state.", "r²SCAN leaves the 4f electron of trivalent Ce at the Fermi level, which can make an insulator a metal. A partly filled 4f shell has several states in r²SCAN, and a calculation can end in one that is up to 0.1 eV per atom above the lowest."], "values": {"plasma_frequency_eV": 1.83, "rms_fermi_velocity_1e5_m_per_s": 1.93, "resistivity_times_mean_free_path_1e-16_ohm_m2": 30.9, "lowest_plasma_frequency_eV": 0.43, "highest_plasma_frequency_eV": 2.27, "resistivity_times_mean_free_path_along_best_axis_1e-16_ohm_m2": 19.8, "resistivity_times_mean_free_path_along_worst_axis_1e-16_ohm_m2": 463}, "structure": {"cell": {"a": 3.439, "b": 3.92, "c": 12.344}, "sites": [["Ce", "4i", 0, 0, 0.3544], ["Rh", "2a", 0, 0, 0], ["N", "2d", 0.5, 0, 0.5], ["N", "4i", 0, 0, 0.1704]], "relaxed_in": "r²SCAN", "starting_structure": "a calculated one, made by putting other elements into a structure from the Materials Project or the Crystallography Open Database and relaxing it with the learned potential PET-OMat"}, "ground_state": {"method": "r²SCAN", "program": "dft", "energy_above_hull_meV_per_atom": 0, "magnetic_order": "none"}, "notes_on_the_results": {"notes": ["The plasma frequency is 2.27 eV along b, 2.18 along a and 0.43 along c, with a root mean square of 1.83. On their own k-mesh, these sums have 0.48 states per eV and atom at the Fermi level.", "The resistivity times λ is 19.8 × 10⁻¹⁶ Ω m² along b, 22.6 along a and 463 along c, with a harmonic mean of 30.9."]}, "run_times": {"this_property": ["r²SCAN single point with band energies, 3 runs (6 atoms, 576 k-points): from 8 s (bands at 166 k-points) to 11 s (bands at 320 k-points) on 4 vCPUs (AMD EPYC), summing to 28 s.", "r²SCAN single point with band energies, 2 runs (6 atoms, 576 k-points): 6 s (bands at 420 k-points) and 14 s (bands at 1,129 k-points) on 16 vCPUs (Intel Xeon).", "BoltzTraP2, band interpolation and Boltzmann transport, 3 runs (6 atoms, 6 bands): from 6 s (166 irreducible k-points) to 13 s (1,129 irreducible k-points) on 4 vCPUs (AMD EPYC), summing to 25 s.", "Together these used 8.9 vCPU-minutes."]}}